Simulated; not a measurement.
{"formula": "LiYF4", "space_group": "I4_1/a", "property": "sound speeds, the Debye temperature, and rough estimates of the thermal conductivity", "method": {"name": "Christoffel's equation for sound, starting from the crystal as relaxed in RPBE", "program": "dft", "run_in": "RPBE", "by_quantity": ["Debye temperature, longitudinal speed of sound, transverse speed of sound: RPBE, from the elastic constants"], "in_general": "The elastic constants, from strained cells in the ground state's own method, give the speeds and the Debye temperature. Cahill's model gives the conductivity of a glass, and Slack's formula a rough one for the crystal, with no scattering calculated and the anharmonicity guessed from Poisson's ratio. In our test on 51 measured crystals, with r²SCAN's elastic constants, Slack's was typically off by a factor of 2.6, either way. The ground state's own program gives the stresses. Our own scripts fit the elastic constants to them, and apply the published formulas."}, "structure": {"origin_choice": 2, "cell": {"a": 5.316, "c": 10.978}, "sites": [["Li", "4a", 0, 0.25, 0.125], ["Y", "4b", 0, 0.25, 0.625], ["F", "16f", 0.1681, 0.0344, 0.7949]], "relaxed_in": "RPBE", "starting_structure": "a measured one from the Crystallography Open Database"}, "values": {"longitudinal_sound_speed_of_a_polycrystal_in_km/s": 5.47, "shear_sound_speed_of_a_polycrystal_in_km/s": 2.89, "Debye_mean_of_the_sound_speeds_in_km/s": 3.22, "highest_sound_speed_in_any_direction_in_km/s": 5.94, "lowest_sound_speed_in_any_direction_in_km/s": 2.25, "acoustic_impedance_of_a_polycrystal_in_MRayl": 20.1, "Debye_temperature_from_the_elastic_constants_in_K": 408, "least_lattice_thermal_conductivity_at_300_K_by_Cahill's_model_in_W/(m_K)": 1.0, "lattice_thermal_conductivity_at_300_K_by_Slack's_formula_in_W/(m_K)": 2.7}, "notes_on_the_results": {"notes": ["Sound, from the elastic constants by the DFT code's RPBE: in a polycrystal 5.47 km/s lengthwise and 2.89 in shear, from a bulk modulus of 69.0 GPa, a shear modulus of 30.8 GPa and a density of 3.68 g/cm³. Its acoustic impedance is 20.1 MRayl.", "The three waves' speeds in km/s are 5.46, 2.99 and 2.49 along a; 5.94, 2.99 and 2.99 along c. Over all directions they range from 2.25 to 5.94.", "Debye temperature: 408 K, from a mean speed of 3.22 km/s, which is over the single crystal's directions and weights the slowest waves most.", "Cahill's model gives 1.00 W/(m K) at 300 K for the conductivity that its lattice would have as a glass, which is roughly the least that it could have.", "Slack's formula gives 2.7 W/(m K) at 300 K, for 12 atoms in the primitive cell and a Grüneisen parameter of 1.81, which is only guessed from Poisson's ratio, 0.31. No scattering of phonons was calculated."]}, "run_times": {"this_calculation": ["RPBE relaxation in a fixed cell for the elastic constants, 3 runs (12 atoms, 128 k-points): from 4 s (1 step) to 18 s (5 steps) on 4 vCPUs (AMD EPYC), summing to 40 s.", "RPBE relaxation in a fixed cell for the elastic constants, 2 runs (12 atoms, 128 k-points): 7 s (5 steps) and 8 s (6 steps) on 16 vCPUs (AMD EPYC).", "Together these used 6.7 vCPU-minutes."]}}